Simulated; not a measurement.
{"formula": "Sr2Pt4ZnAl3", "space_group": "P-4m2", "property": "plasma frequency and Fermi velocity", "method": {"name": "r²SCAN", "program": "The DFT code and BoltzTraP2 26.3.1", "known_error": "In our tests on 28 metals, its plasma frequencies missed the measured ones by 13% in the median and were mostly too high, most of all in the magnets Fe and FeSn, at 1.7 and 2.6 times the measured."}, "notes": ["BoltzTraP2 interpolated the bands from 115 irreducible k-points. The sums over the Fermi surface are at 300 K, without spin–orbit coupling. The plasma frequency is Drude's, unscreened. All electrons are taken to have one mean free path λ, which isn't calculated. Correlations that make electrons heavier are left out."], "structure": {"cell": {"a": 4.414, "c": 10.097}, "sites": [["Sr", "2g", 0, 0.5, 0.2483], ["Pt", "1a", 0, 0, 0], ["Pt", "1b", 0.5, 0.5, 0], ["Pt", "2g", 0, 0.5, 0.6308], ["Zn", "1c", 0.5, 0.5, 0.5], ["Al", "1d", 0, 0, 0.5], ["Al", "2g", 0, 0.5, 0.8802]], "relaxed_in": "r²SCAN", "starting_structure": "a calculated one from the Alexandria database"}, "values": {"plasma_frequency_eV": 4.83, "rms_fermi_velocity_1e5_m_per_s": 6.77, "resistivity_times_mean_free_path_1e-16_ohm_m2": 14.7, "lowest_plasma_frequency_eV": 3.56, "highest_plasma_frequency_eV": 5.35, "resistivity_times_mean_free_path_along_best_axis_1e-16_ohm_m2": 11.8, "resistivity_times_mean_free_path_along_worst_axis_1e-16_ohm_m2": 28.4}, "ground_state": {"method": "r²SCAN", "program": "dft", "energy_above_hull_meV_per_atom": 1, "magnetic_order": "none"}, "notes_on_the_results": {"notes": ["The plasma frequency is 5.35 eV in the ab plane and 3.56 along c, with a root mean square of 4.83. On their own k-mesh, these sums have 0.38 states per eV and atom at the Fermi level.", "The resistivity times λ is 11.8 × 10⁻¹⁶ Ω m² in the ab plane and 28.4 along c, with a harmonic mean of 14.7."]}, "run_times": {"this_property": ["r²SCAN single point with band energies (10 atoms, 256 k-points, bands at 50 k-points): 47 s on 4 vCPUs (AMD EPYC).", "r²SCAN single point with band energies, 2 runs (10 atoms, 256 k-points): 17 s (bands at 115 k-points) and 24 s (bands at 320 k-points) on 16 vCPUs (AMD EPYC).", "BoltzTraP2, band interpolation and Boltzmann transport, 2 runs (10 atoms, 10 bands): 7 s (115 irreducible k-points) and 9 s (50 irreducible k-points) on 4 vCPUs (AMD EPYC).", "Together these used 15 vCPU-minutes."]}}